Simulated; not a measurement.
{"formula": "NaAc(CN2)2", "space_group": "I422", "property": "refractive index and optical absorption", "method": {"name": "r²SCAN by independent particles, moved to HSE06's gap, without excitons, local fields, phonons or spin–orbit coupling", "program": "dft", "known_error": "In our tests on 54 crystals with direct gaps over 1.2 eV, it missed the refractive index measured below the gap by 3% on average, while Abbe numbers were about a quarter too high, and absorption near the edge was often only half the measured."}, "notes": ["Local fields, which are strong in a molecule or a molecular ion, would lower the index most along its bonds, and can halve the birefringence.", "Coordinates of k are in the reciprocal axes of the conventional cell.", "The remaining notes are on the crystal's structure and ground state.", "The gap in r²SCAN is typically 20 to 30% too narrow, by our tests."], "structure": {"cell": {"a": 5.78, "c": 6.566}, "sites": [["Na", "2a", 0, 0, 0], ["Ac", "2b", 0, 0, 0.5], ["C", "4d", 0, 0.5, 0.25], ["N", "8j", 0.3497, 0.8497, 0.25]], "relaxed_in": "r²SCAN", "starting_structure": "a calculated one from the Alexandria database"}, "values": {"refractive_index_at_long_wavelengths": 1.98, "electronic_permittivity": 3.91, "refractive_index_at_589_nm": 2.02, "refractive_index_at_589_nm_by_polarisation": {"across c": 2.13, "along c": 1.8}, "birefringence_at_long_wavelengths": 0.301, "birefringence_at_589_nm": 0.331, "abbe_number": 30, "onset_of_direct_absorption_at_1_per_μm_eV": 5.02, "onset_above_band_gap_eV": 0.36, "onset_of_direct_absorption_at_10_per_μm_eV": 5.37, "direct_absorption_at_589_nm_per_μm": 0, "efficiency_of_an_ideal_solar_cell_0.5_μm_thick_by_direct_absorption_percent": 0.0}, "ground_state": {"method": "r²SCAN", "program": "dft", "energy_above_hull_meV_per_atom": 5, "magnetic_order": "none"}, "notes_on_the_results": {"notes": ["Every transition is moved up by 0.74 eV, which makes the least direct gap 4.87 eV, as in HSE06. The band gap in HSE06 is 4.66 eV, and without phonons nothing is absorbed between the two.", "The transition across r²SCAN's least direct gap, at the zone-boundary point k = (0, 0, 1), is forbidden or nearly so: its Kane energy 2|p|²/m is under 0.01 eV. The first transition at that point whose mean Kane energy is 1 eV or more lies 0.38 eV higher.", "The polarisations' onsets lie close together: their spread, from where one reaches 1 per μm to where all do, is 0.07 eV.", "Up to 12 eV, the mean ε₂, smoothed by 0.1 eV, has peaks of 5.1 at 6.2 eV, 6.1 at 7.7 eV and 4.6 at 10.1 eV.", "Spin–orbit coupling, which is left out, narrows the band gap by 0.07 eV, but hardly changes the least direct one.", "The onsets share the error of HSE06's gap. In our tests on crystals other than halides to which it gave 4 to 6 eV, HSE06 missed 14 measured band gaps by 0.4 eV on average, nearly always too narrow, and 28 edges of absorption by as much, either way."]}, "run_times": {"this_property": ["HSE06 single point with band energies (8 atoms, 75 k-points, bands at 6 k-points): 18 s on 16 vCPUs (Intel Xeon).", "r²SCAN single point with independent-particle optics, 2 runs (8 atoms, 192 k-points): 20 s (1 k-point for the optics, 27 empty bands) and 1.9 min (37 empty bands, k·p interpolation between the k-points) on 4 vCPUs (Intel Xeon).", "Together these used 14 vCPU-minutes."]}}